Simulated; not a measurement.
{"formula": "Sr2GaNbO6", "space_group": "Fm-3m", "property": "lattice thermal conductivity", "of": {"temperature_K": 300}, "method": {"name": "harmonic phonons by finite displacements in r²SCAN", "program": "Our DFT code for the forces and phonopy 4.13 for the interpolation, with our own scripts for the force constants and sums", "known_error": "In our tests of r²SCAN, 11 of 136 crystals with a measured structure had an imaginary mode, and in 7 crystals whose lowest mode was at 20i to 73i cm⁻¹, VASP's lay within 9 cm⁻¹ of it."}, "notes": ["The remaining notes are on the crystal's structure and ground state.", "In a wide-gap oxide of Ti, V, Nb, Ta, Mo or W, the gap in r²SCAN is typically 0 to 15% below the measured edge of absorption, by our tests."], "caution": "Some of these results are doubtful; see the notes after them.", "structure": {"cell": {"a": 7.893}, "sites": [["Sr", "8c", 0.25, 0.25, 0.25], ["Ga", "4a", 0, 0, 0], ["Nb", "4b", 0.5, 0.5, 0.5], ["O", "24e", 0.2497, 0, 0]], "relaxed_in": "r²SCAN", "starting_structure": "a calculated one from the Materials Project"}, "values": {"conductivity_W_per_m_K": null}, "ground_state": {"method": "r²SCAN", "program": "our DFT code", "energy_above_hull_meV_per_atom": 0, "magnetic_order": "none"}, "notes_on_the_results": {"notes": ["No conductivity was calculated, since the Boltzmann equation needs every phonon to be real.", "There are imaginary modes at 3 of the 8 wavevectors that were calculated. The lowest calculated mode is 95i cm⁻¹ at Γ. It has 100% of its kinetic energy on O. O moves furthest. So the crystal would distort at 0 K, unless zero-point motion prevents it. Heat can make such a structure stable, which harmonic phonons can't show."]}, "run_times": {"this_property": ["Our DFT code, r²SCAN single point, 13 runs: from 6 s (10 atoms, 4×4×4 k-mesh) to 31 s (20 atoms, 32 k-points) on 4 vCPUs, summing to 4.6 min.", "Our DFT code, r²SCAN single point, 25 runs (40 atoms, 16 k-points): 7 to 20 s each on 16 vCPUs, summing to 4.9 min.", "Our DFT code, r²SCAN DFPT permittivity and Born charges with their ground state (10 atoms, 4×4×4 k-mesh, further k-points of its own for the field's response): 14 s on 4 vCPUs (AMD EPYC).", "phonopy, phonon spectrum and thermal properties from given force constants (10 atoms): 2 s on 4 vCPUs (AMD EPYC).", "phonopy, phonon density of states from given force constants (10 atoms): 3 s on 4 vCPUs (AMD EPYC).", "Together these used 98 vCPU-minutes."]}}